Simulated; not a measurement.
{"material": "amorphous SiO₂/largely crystalline HfO₂ with an oxide layer of 50% Gd and 50% Tm", "family": "dipole layers between amorphous silica and largely crystalline hafnia", "design": {"dopant": "Tm", "codopant": "Gd", "share": 50}, "added_cations_1e14_per_cm2": {"Gd": 3.63, "Tm": 3.63}, "method": "Learned potentials made this structure. NEP89 quenched the two films, and PET-MAD relaxed them, and then, with every mass set to 25 u, melted the middle of the stack at 5000 K, held it at 3200 K for 4.5 ps, cooled it to 1400 K in 9 ps and then to 100 K, and relaxed it. r²SCAN in VASP at 420 eV (PAW, Γ point, dipole correction) then relaxed it for up to 12 steps, towards 0.12 eV/Å. Atoms tagged 0 stayed where the potentials put them, and those tagged 2 moved as one body. A threshold shift is the vacuum step of a blank, which is the same stack with a layer of HfO₂, less this stack's. The learned potential is poor for open 4f shells, so it melted Y in place of Gd, and only the DFT relaxation tells the two apart. There Gd is trivalent, with its 4f electrons held in the core, so their levels are left out of the gap. The learned potential is poor for open 4f shells, so it melted Lu in place of Tm, and only the DFT relaxation tells the two apart. There Tm is trivalent, with its 4f electrons held in the core, so their levels are left out of the gap. Our DFT code has no PAW file of Eu, Gd or Yb with 4f in the core, so VASP calculated these cells. The undoped ones are our DFT code's.", "check_against_measurements": "This method missed its check: for six elements, differences between mean shifts were 0.32 V off, where 0.25 was allowed and predicting no change gives 0.44. That supports a large change's direction, and not its size. The other quantities are unchecked. Measured with Gd alone, in other stacks: about −0.35 V from a cap of unknown dose, though +0.11 V without the gate's silicon overlayer (Caraveo-Frescas et al., Applied Physics Letters, 2012). No measured shift was compared for Tm.", "limits": "There is no silicon channel, gate metal or fixed charge, and the layer was put at the interface by hand. The potentials have no explicit long-range electrostatics. PET-MAD's energies favour large dipoles more than r²SCAN's do, so it probably exaggerates differences between layers. The slab's free faces can set its gap. The melt's height is fixed by an assumed volume for each oxide, which the added thickness mostly repeats.", "note": "This is one small glass. Its step scatters from glass to glass by 0.6 to 1.2 V, depending on the layer, so only the mean of many is a prediction. A state's shares are of its weight inside VASP's PAW spheres, and another division would give other shares.", "caution": "Some of these results are doubtful; see the notes after them.", "zero_of_the_shifts": "The blank only adds HfO₂ to HfO₂, which should shift nothing, yet its vacuum step lies 0.26 ± 0.05 V from that of the stack with no layer, for an unknown cause. So the zero of these shifts is unsure by about that much, and those from the blank were mostly more negative than the measured ones.", "threshold_shift_of_all_cells_V": {"mean": -0.281, "standard_error": 0.082, "cells": 128, "mean_from_the_stack_with_no_layer": -0.016}, "r2SCAN": {"vacuum_step_hafnia_less_silica_eV": -2.447, "slab_gap_eV": 3.604, "highest_filled_state_shares": {"Si": 0.0, "O": 0.91, "Hf": 0.01, "Tm": 0.05, "Gd": 0.02}, "lowest_empty_state_shares": {"Si": 0.0, "O": 0.15, "Hf": 0.85, "Tm": 0.0, "Gd": 0.0}, "threshold_shift_V": 0.974, "largest_force_left_eV_per_angstrom": 0.188, "dopants": {"Gd": {"effective_coordination_number": 5.04, "oxygen_bond_angstrom": 2.283, "share_of_its_oxygens_on_Si": 0.68, "share_of_its_oxygens_on_Hf": 0.41}, "Tm": {"effective_coordination_number": 5.04, "oxygen_bond_angstrom": 2.205, "share_of_its_oxygens_on_Si": 0.7, "share_of_its_oxygens_on_Hf": 0.45}}, "Si_O_Si_bridges": 37, "oxygens_on_one_Si": 22, "O_O_bonds": 0}, "structure_from_the_learned_potentials": {"cell_angstrom": [10.5, 10.5, 29.0], "elements": "Si Si O O O O O Si O O Si O O O Si O O O Si O O Si Si O O O O Si O O O O Si O Si O Si O Si O O O O O Si O Si Si Si O O Si Si O O O O O O Si O O O O O Si O Si Si O Si O O O O Hf O Hf Hf Hf O O O O O O Hf Hf Hf O O O Hf Hf Hf O O O O O Hf O O O O Hf Hf O O Hf O Hf O O O Hf Hf O O O Hf Hf O O Hf O Hf Hf O Hf O Hf O O O O O O O O O O O O O Tm O Gd O Gd O O Tm O O O Gd O O Tm O Tm O Gd", "tags": "00011101010000001100100100011011000111101101111110000000010110110001011022212212211211211212211211212222111122221212121212111122212211111111222211111111111111111111", "positions_angstrom": [[7.484, 8.54, 6.31], [7.099, 0.85, 6.299], [1.597, 6.34, 5.968], [0.982, 8.99, 12.084], [4.224, 1.074, 14.72], [5.338, 0.61, 12.219], [4.735, 9.194, 8.977], [1.168, 8.631, 15.37], [6.748, 2.186, 5.433], [9.658, 2.482, 11.65], [2.865, 2.581, 6.436], [6.34, 3.605, 7.543], [8.898, 7.745, 6.357], [1.711, 3.65, 5.999], [1.023, 4.974, 6.61], [5.766, 0.5, 7.199], [9.593, 4.365, 13.848], [7.197, 6.102, 15.37], [5.43, 6.338, 6.074], [4.28, 2.982, 5.795], [4.14, 2.938, 12.996], [6.027, 9.98, 8.449], [9.657, 0.68, 8.129], [6.749, 2.613, 11.325], [5.428, 6.012, 7.689], [2.886, 7.628, 7.925], [1.308, 4.886, 8.212], [10.5, 4.237, 15.192], [9.023, 7.169, 10.79], [9.919, 5.189, 6.418], [6.563, 0.257, 9.823], [0.751, 0.69, 10.83], [6.574, 5.019, 8.326], [10.076, 2.051, 8.924], [5.82, 3.424, 6.002], [1.532, 3.125, 10.239], [6.61, 1.017, 11.271], [1.068, 6.734, 10.674], [2.003, 7.764, 11.459], [6.456, 7.503, 5.644], [10.5, 0.527, 13.21], [9.764, 4.809, 10.242], [7.07, 8.876, 7.859], [8.085, 0.391, 11.918], [4.156, 1.319, 13.11], [6.562, 4.881, 9.928], [6.073, 6.073, 14.17], [1.29, 0.105, 12.258], [9.144, 1.377, 12.806], [3.097, 2.569, 8.035], [2.08, 8.963, 5.839], [1.762, 10.338, 6.669], [2.645, 7.499, 6.32], [8.332, 1.097, 7.319], [2.472, 10.2, 8.113], [7.482, 9.965, 5.499], [10.321, 6.966, 8.369], [2.736, 8.702, 10.367], [4.007, 6.961, 5.631], [10.164, 6.33, 9.932], [10.142, 8.641, 14.87], [2.395, 1.121, 5.915], [9.391, 9.987, 9.149], [3.646, 4.452, 9.842], [0.201, 0.15, 6.999], [9.241, 6.435, 7.247], [7.943, 5.784, 7.939], [0.248, 2.205, 10.372], [3.154, 8.936, 8.847], [8.408, 1.746, 14.142], [2.426, 3.826, 9.036], [5.884, 4.93, 5.346], [5.572, 4.207, 21.637], [5.574, 7.708, 21.63], [8.1, 0.714, 21.831], [8.528, 7.706, 19.434], [8.097, 7.712, 21.828], [4.315, 0.708, 23.214], [3.742, 0.556, 19.685], [9.565, 4.21, 23.226], [2.845, 7.704, 21.821], [2.061, 7.721, 18.315], [9.753, 9.456, 19.834], [0.325, 0.72, 21.633], [7.498, 6.029, 20.096], [4.426, 5.941, 18.914], [4.317, 4.206, 23.22], [6.036, 2.493, 18.296], [0.847, 9.426, 18.574], [5.605, 2.46, 23.594], [7.33, 4.14, 18.083], [0.321, 4.208, 21.643], [9.566, 7.711, 23.215], [3.186, 4.235, 19.553], [8.602, 4.281, 19.633], [3.166, 2.454, 23.649], [7.311, 9.533, 19.694], [4.709, 5.522, 15.052], [0.357, 9.462, 23.577], [4.533, 2.547, 19.649], [1.734, 9.458, 22.11], [0.323, 7.706, 21.633], [2.849, 0.711, 21.824], [3.167, 9.456, 23.635], [2.214, 9.451, 20.128], [8.773, 0.817, 19.535], [1.057, 2.328, 17.921], [7.334, 2.407, 20.044], [8.416, 5.966, 23.648], [9.569, 0.712, 23.218], [5.576, 0.718, 21.635], [1.73, 2.458, 22.123], [10.201, 0.634, 17.972], [5.605, 9.459, 23.582], [9.801, 2.686, 19.257], [6.982, 5.96, 22.12], [3.272, 0.103, 16.263], [8.097, 4.211, 21.84], [4.922, 3.622, 17.057], [3.167, 5.961, 23.646], [3.483, 7.584, 19.704], [6.984, 9.462, 22.118], [4.633, 9.027, 16.501], [10.261, 2.879, 16.247], [6.246, 9.548, 17.691], [2.005, 2.543, 19.897], [4.314, 7.705, 23.21], [1.729, 5.955, 22.122], [8.418, 9.461, 23.646], [0.816, 6.156, 17.675], [0.356, 5.962, 23.594], [6.981, 2.462, 22.125], [7.535, 1.045, 17.841], [1.847, 4.346, 17.981], [7.676, 9.541, 16.225], [9.963, 7.922, 17.781], [2.173, 5.907, 20.114], [2.328, 0.519, 18.293], [7.189, 7.564, 17.877], [9.851, 5.782, 19.076], [8.418, 2.46, 23.654], [5.605, 5.959, 23.586], [0.357, 2.458, 23.597], [2.846, 4.207, 21.837], [1.606, 4.263, 14.927], [3.677, 7.525, 14.49], [4.924, 0.761, 17.812], [5.928, 5.616, 17.224], [1.29, 9.749, 16.567], [9.372, 9.206, 10.997], [1.745, 7.176, 15.814], [5.652, 7.566, 13.798], [5.126, 4.15, 11.303], [2.447, 2.027, 16.416], [10.095, 5.545, 16.201], [2.733, 0.67, 12.574], [8.988, 0.833, 16.031], [2.456, 9.345, 14.58], [6.424, 5.141, 12.877], [3.509, 3.496, 15.212], [4.63, 9.232, 19.335], [8.64, 7.591, 15.996], [2.877, 7.147, 12.61], [8.45, 4.519, 11.918]]}, "structure_after_r2SCAN": {"cell_angstrom": [10.5, 10.5, 29.0], "elements": "Si Si O O O O O Si O O Si O O O Si O O O Si O O Si Si O O O O Si O O O O Si O Si O Si O Si O O O O O Si O Si Si Si O O Si Si O O O O O O Si O O O O O Si O Si Si O Si O O O O Hf O Hf Hf Hf O O O O O O Hf Hf Hf O O O Hf Hf Hf O O O O O Hf O O O O Hf Hf O O Hf O Hf O O O Hf Hf O O O Hf Hf O O Hf O Hf Hf O Hf O Hf O O O O O O O O O O O O O Tm O Gd O Gd O O Tm O O O Gd O O Tm O Tm O Gd", "tags": "00011101010000001100100100011011000111101101111110000000010110110001011022212212211211211212211211212222111122221212121212111122212211111111222211111111111111111111", "positions_angstrom": [[7.484, 8.54, 6.31], [7.099, 0.85, 6.299], [1.597, 6.34, 5.968], [0.887, 9.016, 11.993], [4.124, 1.102, 14.57], [5.285, 0.67, 12.128], [4.735, 9.194, 8.977], [0.834, 8.659, 14.955], [6.748, 2.186, 5.433], [9.62, 2.574, 11.569], [2.865, 2.581, 6.436], [6.34, 3.605, 7.543], [8.898, 7.745, 6.357], [1.711, 3.65, 5.999], [1.023, 4.974, 6.61], [5.766, 0.5, 7.199], [9.273, 4.485, 13.605], [7.003, 5.956, 15.178], [5.43, 6.338, 6.074], [4.28, 2.982, 5.795], [3.988, 2.986, 12.87], [6.027, 9.98, 8.449], [9.657, 0.68, 8.129], [6.689, 2.645, 11.209], [5.428, 6.012, 7.689], [2.886, 7.628, 7.925], [1.308, 4.886, 8.212], [10.196, 4.326, 14.908], [8.96, 6.973, 10.772], [9.919, 5.189, 6.418], [6.566, 0.256, 9.792], [0.67, 0.743, 10.815], [6.574, 5.019, 8.326], [10.076, 2.051, 8.924], [5.82, 3.424, 6.002], [1.587, 3.117, 10.229], [6.582, 1.054, 11.203], [1.032, 6.742, 10.655], [1.945, 7.797, 11.42], [6.456, 7.503, 5.644], [10.421, 0.619, 13.189], [9.833, 4.712, 10.073], [7.07, 8.876, 7.859], [8.052, 0.437, 11.819], [4.067, 1.364, 12.971], [6.561, 4.915, 9.922], [5.87, 6.072, 14.012], [1.205, 0.132, 12.215], [9.079, 1.474, 12.669], [3.097, 2.569, 8.035], [2.08, 8.963, 5.839], [1.762, 10.338, 6.669], [2.645, 7.499, 6.32], [8.332, 1.097, 7.319], [2.472, 10.2, 8.113], [7.482, 9.965, 5.499], [10.321, 6.966, 8.369], [2.72, 8.716, 10.359], [4.007, 6.961, 5.631], [10.185, 6.256, 9.88], [9.819, 8.591, 14.386], [2.395, 1.121, 5.915], [9.398, 9.971, 9.145], [3.62, 4.563, 9.726], [0.201, 0.15, 6.999], [9.241, 6.435, 7.247], [7.943, 5.784, 7.939], [0.243, 2.275, 10.348], [3.154, 8.936, 8.847], [8.253, 1.851, 13.947], [2.414, 3.836, 8.997], [5.884, 4.93, 5.346], [5.212, 4.241, 21.128], [5.214, 7.742, 21.121], [7.74, 0.748, 21.322], [8.219, 7.733, 19.026], [7.737, 7.746, 21.319], [3.956, 0.741, 22.705], [3.388, 0.611, 19.249], [9.205, 4.244, 22.717], [2.486, 7.738, 21.312], [1.759, 7.841, 17.862], [9.386, 9.488, 19.4], [-0.035, 0.754, 21.124], [7.085, 6.034, 19.57], [4.116, 6.075, 18.607], [3.957, 4.239, 22.71], [5.696, 2.485, 17.948], [0.482, 9.48, 18.13], [5.246, 2.493, 23.085], [7.025, 4.054, 17.621], [-0.039, 4.242, 21.134], [9.206, 7.744, 22.706], [2.987, 4.258, 18.944], [8.285, 4.306, 19.177], [2.806, 2.487, 23.14], [6.948, 9.567, 19.294], [4.48, 5.582, 14.895], [-0.003, 9.496, 23.068], [4.231, 2.512, 19.334], [1.374, 9.492, 21.601], [-0.037, 7.74, 21.123], [2.49, 0.744, 21.314], [2.807, 9.489, 23.126], [1.844, 9.51, 19.665], [8.429, 0.85, 19.116], [0.728, 2.393, 17.497], [6.976, 2.434, 19.587], [8.056, 5.999, 23.138], [9.209, 0.745, 22.708], [5.216, 0.752, 21.126], [1.37, 2.492, 21.614], [9.909, 0.721, 17.667], [5.245, 9.492, 23.072], [9.452, 2.734, 18.882], [6.622, 5.994, 21.61], [2.928, 0.174, 15.914], [7.737, 4.245, 21.331], [4.314, 3.814, 17.141], [2.807, 5.994, 23.136], [3.137, 7.674, 19.277], [6.624, 9.496, 21.609], [4.303, 9.071, 16.145], [9.991, 2.977, 15.942], [5.979, 9.623, 17.286], [1.727, 2.574, 19.382], [3.954, 7.739, 22.7], [1.369, 5.989, 21.613], [8.058, 9.495, 23.137], [0.557, 6.221, 17.396], [-0.004, 5.996, 23.084], [6.622, 2.495, 21.616], [7.206, 1.006, 17.456], [1.546, 4.387, 17.488], [7.397, 9.524, 15.829], [9.651, 7.959, 17.401], [1.795, 5.923, 19.558], [2.013, 0.5, 17.812], [6.896, 7.656, 17.484], [9.486, 5.853, 18.707], [8.058, 2.494, 23.144], [5.245, 5.993, 23.077], [-0.002, 2.491, 23.087], [2.486, 4.24, 21.328], [1.29, 4.354, 14.561], [3.571, 7.681, 14.446], [4.6, 0.819, 17.406], [5.702, 5.699, 17.06], [0.731, 9.855, 16.095], [9.234, 9.09, 10.968], [1.452, 7.258, 15.475], [5.581, 7.625, 13.752], [5.017, 4.144, 11.198], [2.104, 2.06, 15.977], [9.834, 5.63, 15.919], [2.668, 0.714, 12.423], [8.903, 0.621, 15.604], [2.169, 9.442, 14.286], [6.173, 5.199, 12.699], [3.152, 3.649, 14.952], [4.279, 9.3, 18.911], [8.366, 7.541, 15.606], [2.82, 7.184, 12.567], [8.291, 4.637, 11.627]]}, "notes_on_the_results": {"known_limit": "Where our DFT code holds a lanthanide's 4f shell in the core, it uses pslibrary's PAW files with an added f projector. That projector was set by agreement with VASP, so a repeat in VASP isn't wholly independent. "}, "run_times": ["melt and quench of 2 cells with the learned potential PET-MAD, 64 runs (164 atoms): 3,252 to 5,712 s each on 4 vCPUs (AMD EPYC, Intel Xeon).", "r²SCAN relaxation in VASP, 128 runs (164 atoms): 1,380 to 11,804 s each on 16 vCPUs (AMD EPYC, Intel Xeon).", "HSE06 single point in VASP, 4 runs (164 atoms): 1,364 to 2,276 s each on 16 vCPUs (AMD EPYC)."]}